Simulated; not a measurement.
{"formula": "C31H26N2O4S2", "space_group": "P1", "property": "spin–orbit splittings at the band edges", "method": {"name": "r²SCAN with spin–orbit coupling", "program": "dft", "known_error": "In our tests on 11 semiconductors with no atom heavier than tellurium, r²SCAN's split-off energies were typically 5% under the measured ones (in Carrier and Wei, arXiv:cond-mat/0403409), while its gaps are usually too narrow, and its spin splittings have had only one test against measurement (Sakano et al., arXiv:1205.3005)."}, "notes": ["The bands, and so the gap, were made self-consistent with spin–orbit coupling, with no atom moved.", "Coordinates of k are in the reciprocal axes of the conventional cell."], "caution": "The crystal's structure or ground state is in some doubt; see the notes after the results.", "values": {"r²SCAN_gap_without_the_coupling_eV": 1.04, "r²SCAN_gap_with_the_coupling_eV": 1.04, "valence_top_at": "zone-boundary point k = (0.5, 0, 0)", "conduction_bottom_at": "near k = (0, 0.08, 0.46)", "valence_spin_splitting_meV": 0, "valence_spin_splitting_coefficient_α_eV_Å": "under 0.05", "conduction_spin_splitting_meV": 0, "conduction_spin_splitting_coefficient_α_eV_Å": "under 0.05"}, "structure": {"cell": {"a": 7.138, "b": 8.367, "c": 10.429, "alpha": 77.95, "beta": 87.24, "gamma": 88.21}, "sites": [["C", "1a", 0, 0, 0], ["C", "1a", 0.006, 0.8491, 0.0911], ["C", "1a", 0.0272, 0.5384, 0.7857], ["C", "1a", 0.0971, 0.3438, 0.6881], ["C", "1a", 0.1509, 0.3693, 0.4421], ["C", "1a", 0.1722, 0.1154, 0.5724], ["C", "1a", 0.2005, 0.4982, 0.7023], ["C", "1a", 0.2235, 0.2539, 0.3595], ["C", "1a", 0.2349, 0.1034, 0.4366], ["C", "1a", 0.3538, 0.1373, 0.1617], ["C", "1a", 0.3655, 0.987, 0.2392], ["C", "1a", 0.3793, 0.7403, 0.8995], ["C", "1a", 0.4133, 0.1235, 0.0254], ["C", "1a", 0.4366, 0.8706, 0.1575], ["C", "1a", 0.4905, 0.8909, 0.9133], ["C", "1a", 0.5554, 0.6856, 0.8262], ["C", "1a", 0.5762, 0.3967, 0.5045], ["C", "1a", 0.5798, 0.247, 0.5972], ["C", "1a", 0.6475, 0.4047, 0.3792], ["C", "1a", 0.6559, 0.1087, 0.5629], ["C", "1a", 0.6736, 0.7961, 0.891], ["C", "1a", 0.7251, 0.2631, 0.3401], ["C", "1a", 0.732, 0.1107, 0.4339], ["C", "1a", 0.7905, 0.2692, 0.211], ["C", "1a", 0.8079, 0.9688, 0.3962], ["C", "1a", 0.8199, 0.8122, 0.4961], ["C", "1a", 0.8609, 0.1294, 0.171], ["C", "1a", 0.8693, 0.9764, 0.2644], ["C", "1a", 0.9105, 0.4274, 0.7201], ["C", "1a", 0.9287, 0.1363, 0.0396], ["C", "1a", 0.943, 0.8375, 0.2187], ["H", "1a", -0.0167, 0.6662, 0.7727], ["H", "1a", 0.0443, 0.4885, 0.8901], ["H", "1a", 0.0516, 0.0065, 0.8995], ["H", "1a", 0.0612, 0.7407, 0.0597], ["H", "1a", 0.1319, 0.243, 0.7687], ["H", "1a", 0.2113, 0.5865, 0.6094], ["H", "1a", 0.2498, 0.7645, 0.8473], ["H", "1a", 0.3351, 0.4786, 0.7482], ["H", "1a", 0.3562, 0.6576, 0.9941], ["H", "1a", 0.4664, 0.9916, 0.8301], ["H", "1a", 0.5152, 0.5053, 0.5326], ["H", "1a", 0.5219, 0.2422, 0.6961], ["H", "1a", 0.549, 0.73, 0.7203], ["H", "1a", 0.5908, 0.5554, 0.8464], ["H", "1a", 0.6418, 0.5184, 0.3072], ["H", "1a", 0.6561, -0.0051, 0.6348], ["H", "1a", 0.6822, 0.7558, 0.5149], ["H", "1a", 0.7246, 0.7288, 0.9842], ["H", "1a", 0.7883, 0.8647, 0.8343], ["H", "1a", 0.7852, 0.3848, 0.1406], ["H", "1a", 0.8024, 0.3513, 0.7779], ["H", "1a", 0.8656, 0.8339, 0.5893], ["H", "1a", 0.8507, 0.4972, 0.6308], ["H", "1a", 0.9179, 0.724, 0.4656], ["H", "1a", 0.9225, 0.2533, 0.9716], ["H", "1a", 0.9517, 0.72, 0.2852], ["O", "1a", 0.1187, 0.5142, 0.4057], ["O", "1a", 0.1628, 0.0042, 0.6681], ["O", "1a", 0.4203, 0.2334, 0.9288], ["O", "1a", 0.4702, 0.726, 0.1947], ["N", "1a", 0.1265, 0.2787, 0.57], ["N", "1a", 0.4591, 0.9599, 0.0291], ["S", "1a", 0.2823, 0.3258, 0.1939], ["S", "1a", 0.3097, 0.9155, 0.405]], "relaxed_in": "r²SCAN+rVV10", "starting_structure": "a measured one from the Crystallography Open Database"}, "ground_state": {"method": "r²SCAN+rVV10", "program": "dft", "energy_above_hull_meV_per_atom": 215, "magnetic_order": "none"}, "notes_on_the_results": {"notes": ["Without the coupling, neither edge is a threefold level that lies clear of the other bands, so no split-off energy is given.", "Spins at the valence edge: the band's two branches lie within 1 meV of each other. Near the zone-boundary point k = (0.5, 0, 0) they have no splitting that is linear in k, or one with a coefficient under 0.05 eV Å.", "Spins at the conduction edge: the band's two branches lie within 1 meV of each other. Near the zone-boundary point k = (0, 0, 0.5) they have no splitting that is linear in k, or one with a coefficient under 0.05 eV Å.", "The remaining notes are on the crystal's structure and ground state.", "The crystal's relaxation moved far from the starting structure.", "In our tests on crystals of molecules, so narrow a gap in r²SCAN+rVV10 was typically 25 to 40% narrower than HSE06's, which may itself be too narrow."]}, "run_times": {"this_property": ["r²SCAN single point, 2 runs (65 atoms): 12 s (18 k-points) and 31 s (72 k-points) on 16 vCPUs (AMD EPYC).", "r²SCAN single point with band energies, 2 runs (65 atoms, 18 k-points): 45 s (bands at 73 k-points) and 50 s (bands at 96 k-points) on 16 vCPUs (AMD EPYC).", "r²SCAN+SOC single point with band energies (65 atoms, 18 k-points, with a search for the band edges over many further k-points): 3.0 min on 16 vCPUs (AMD EPYC).", "Together these used 85 vCPU-minutes."]}}